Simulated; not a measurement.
{"formula": "Na2Ag2CdCl6", "space_group": "C2/m", "property": "relaxed structure and formation energy", "method": {"name": "r²SCAN", "program": "dft", "known_error": "On oxides and halides in our tests, it missed measured formation enthalpies by 0.07 eV per atom and volumes by 1% on average. Its competing phases and elements may have used any of our builds. Put on one zero, their energies agreed within 0.13 meV per atom in nine of ten, but about one magnetic run in fifty ended in another state."}, "notes": ["A learned potential took the relaxation's first steps, and DFT finished it. No distortion of lower symmetry was looked for, except any that an order of spins or orbitals brings, so the crystal may be unstable against one.", "The hull is built from a list of measured and predicted phases of these elements, in the same method. Most of those were relaxed by a learned potential and then loosely by DFT, which in a few left the potential's cell as it was.", "In our tests the cohesive energies of 22 transition metals missed by 0.4 eV per atom on average, and a compound carries its elements' errors in proportion.", "A label such as Cl1 counts that element's sites, in the structure's order.", "The formation energy is relative to bcc Na, fcc Ag, hcp Cd and Cl₂ molecules.", "Our list of phases has no other structure of this formula, so none was compared.", "r²SCAN puts Cu's and Ag's filled d levels too high, so such a compound's gap is typically 1 to 2 eV too narrow, and can close."], "values": {"formation_energy_eV_per_atom": -1.362, "energy_above_hull_meV_per_atom": 13, "cohesive_energy_eV_per_atom": 2.88, "band_gap_eV": 2.84, "gap_is_direct": false, "least_direct_gap_eV": 3.05, "density_g_per_cm3": 3.8, "volume_Å3_per_atom": 23.29, "magnetic_order": "none", "dimensions_of_bonding": 3, "is_polar": false, "nearest_neighbours_Å": {"Cd–Cl": 2.59, "Ag–Cl": 2.69, "Na–Cl": 2.76}, "neighbours": {"Na": "6 Cl (2 at 2.76, 2 at 2.77 and 2 at 2.83 Å) [NaCl₆ octahedron, angles 84 to 96°]", "Ag": "6 Cl (2 at 2.69, 2 at 2.82 and 2 at 2.83 Å) [AgCl₆ octahedron, angles 85 to 94°]", "Cd": "6 Cl (2 at 2.59 and 4 at 2.69 Å) [CdCl₆ octahedron]", "Cl1": "1 Cd at 2.59 Å, 2 Na at 2.77 Å and 2 Ag at 2.83 Å", "Cl2": "1 Cd at 2.69 Å, 2 Ag at 2.69 and 2.82 Å and 2 Na at 2.76 and 2.83 Å"}, "shortest_distances_of_other_pairs_Å": {"Na–Ag": 3.86, "Na–Na": 3.87, "Ag–Ag": 3.89, "Ag–Cd": 3.91, "Na–Cd": 3.94}, "lowest_mixture_of_other_formulas": [{"formula": "Na6CdCl8", "space_group": "Fm-3m", "share_of_atoms": 0.455, "formation_energy_eV_per_atom": -1.96, "structure_is_from": "the Materials Project"}, {"formula": "AgCl", "space_group": "Fm-3m", "share_of_atoms": 0.364, "formation_energy_eV_per_atom": -0.642, "structure_is_from": "the Materials Project"}, {"formula": "CdCl2", "space_group": "R-3m", "share_of_atoms": 0.182, "formation_energy_eV_per_atom": -1.378, "structure_is_from": "the Materials Project"}], "energy_above_that_mixture_meV_per_atom": 13}, "structure": {"cell": {"a": 6.878, "b": 11.796, "c": 6.681, "beta": 109.06}, "sites": [["Na", "4g", 0, 0.3362, 0], ["Ag", "4h", 0, 0.173, 0.5], ["Cd", "2a", 0, 0, 0], ["Cl", "4i", 0.2329, 0, 0.7645], ["Cl", "8j", 0.2316, 0.1641, 0.244]], "relaxed_in": "r²SCAN", "before_relaxation": {"source": "a calculated one from the Alexandria database", "space_group": "C2/m", "cell": {"a": 6.968, "b": 12.076, "c": 6.73, "beta": 106.21}, "sites": [["Na", "4g", 0, 0.3365, 0], ["Ag", "4h", 0, 0.1671, 0.5], ["Cd", "2a", 0, 0, 0], ["Cl", "4i", 0.2445, 0, 0.7736], ["Cl", "8j", 0.2151, 0.165, 0.2422]]}}, "notes_on_the_results": {"notes": ["Through its 6 Cl, Na shares edges with 3 Na, 4 Ag and 3 Cd, and corners with 4 Ag. Through its 6 Cl, Ag shares edges with 4 Na, 3 Ag and 2 Cd, and corners with 4 Na and 2 Cd. Through its 6 Cl, Cd shares edges with 6 Na and 4 Ag, and corners with 4 Ag.", "No moments survive from a start with parallel spins.", "The band gap is indirect, from a point near k = (0.39, 0.06, 0.33) to Γ. The least direct gap lies at Γ. Here k is in the reciprocal axes of the conventional cell."]}, "run_times": {"relaxation_and_ground_state": ["The learned potential PET-MAD, first guess at the structure, which DFT may not use (11 atoms): 11 s on 4 vCPUs (AMD EPYC).", "r²SCAN single point, 2 runs (11 atoms): 9 s (36 k-points, spin-polarised) and 14 s (180 k-points) on 4 vCPUs (AMD EPYC).", "r²SCAN relaxation (11 atoms, 36 k-points, 4 steps): 11 s on 4 vCPUs (AMD EPYC).", "r²SCAN single point with band energies, 2 runs (11 atoms, 36 k-points): 6 s (bands at 15 k-points) and 12 s (bands at 69 k-points) on 4 vCPUs (AMD EPYC).", "Together these used 4.2 vCPU-minutes."]}}